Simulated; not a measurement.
{"subject": "Diffusion of one Rh adatom on bare Ge(100), with buckled dimers (p(2×2))", "series": ["Adatoms on bare Ge(100), with buckled dimers (p(2×2)), in which the adatom changes", "Rh adatoms on bare faces of compounds and semiconductors, in which the substrate changes"], "substrate": "The cell has Ge₅₆H₁₆ and one adatom, in 11.31 × 11.31 Å at 90°, and is 25.2 Å high. The slab was cut from the bulk crystal, with 7 atomic layers and an H-capped back. The lowest 2 layers and their H are held. Its lattice constants are r²SCAN+rVV10's. The p(2×2) buckling stands in for the real face's closely related c(4×2). The clean slab was relaxed in each semilocal method, also from one random shake, after which it distorted by up to 0.13 Å in PBEsol (which lowers the cell by 0.02 eV). Each method keeps its own lowest structure, and the others' began from r²SCAN+rVV10's.", "method": {"r²SCAN+rVV10": "Plane-wave PAW in the DFT code, with a cutoff of 510 eV (the middle of a smooth one), 2 × 2 k-points shifted off Γ, Gaussian smearing of 0.01 eV extrapolated to zero, and a dipole correction. Spin is collinear, with a free moment. Each site and saddle is converged to 0.03 eV/Å on DFT's own forces, and each saddle's DFT curvature along its path is negative or nearly zero, unless a doubt says otherwise. Forces had an SCF tolerance of 1e-6 eV an atom, which is looser than the default. Each energy had the default, and the program's search for lower electronic states.", "rev-vdW-DF2": "Converged in the same way in the same cell, with a cutoff of 510 eV. r²SCAN+rVV10's points didn't give its barriers, so it had a search of its own, from those paths.", "PBEsol": "Converged in the same way in the same cell, with a cutoff of 510 eV. r²SCAN+rVV10's points didn't give its barriers, so it had a search of its own, from those paths.", "HSE06+D3(BJ)": "Single points on r²SCAN+rVV10's structures, at 510 eV, with the search for lower electronic states. D3 has its published weights, under which its coefficients can jump along a path, so the barriers are HSE06's without it. Only each route's highest saddle was repeated.", "search": "The learned potential PET-MAD-S v1.6.0, corrected to this case's 541 r²SCAN+rVV10 points, proposed the structures. From 19 unlike places it found 40 sites and traced 227 paths between sites. Exchange with the surface's atoms isn't covered. Every energy here is DFT's, but which sites a saddle joins, and the stability of each point in other directions, rest on that corrected potential. Routes that stop at a minimum beneath the surface weren't sought.", "left_out": "The energies have no zero-point or thermal part, and no spin–orbit coupling. The cell is neutral, and the surface has no defects but those named."}, "known_errors": ["Against 87 measured barriers on flat faces, mostly of metals, r²SCAN+rVV10's median error is 26% (0.08 eV), more often too high than too low, which misses our mark of 20%. Between cases that share an adatom or a substrate and differ by over 0.1 eV, it has the right order in 169 of 186 pairs, with a mean error of 47% of the mean difference. The measurements have errors too, and those of different laboratories sometimes differ severalfold. Only 9 of them aren't on metals (Ge(001), Si(001), TiO2(110), graphene), and there the median error is 31% (0.09 eV), or 26% in PBEsol.", "Against 26 measured adsorption energies of metal atoms, nearly all on metals, r²SCAN+rVV10's median error is 26% (0.53 eV; always guessing the measured median gives 15%), and it binds too strongly in 21. That misses our mark of 10%.", "A harder search from other starts, begun on another potential, was made for 19 random cases of this sort (4 slower ones, on the less symmetric faces above all, had not ended, and may do worse). It changed 1 of 18 barriers by over 0.03 eV (+0.12 eV), and 3 more had a value in only one of the searches. Rearranged structures are only met by chance, and it met one over 0.1 eV below the usual search's lowest in 4 of those cases. In one its lowest site was 0.1 eV (3%) lower.", "Thicker or wider slabs of this sort weren't tried with an adatom."], "meanings": "An adsorption energy is from the clean slab and the free atom, and is negative where the atom binds. A barrier for hopping is the highest saddle on the lowest route that was found from the adatom's lowest site to a copy of it, less that site's energy. A structure counts as rearranged, and not as a site, if an atom of the slab has left its place, or if the adatom lies over 2 Å below where it would touch the slab from above (by covalent radii).", "doubts": ["Some of these results are doubtful; see the notes after them."], "energies_eV": {"barrier for hopping, in the easiest direction": {"rev-vdW-DF2": 0.572, "PBEsol": 0.926}, "adsorption energy": {"r²SCAN+rVV10": -4.81, "rev-vdW-DF2": -5.057, "PBEsol": -5.988, "HSE06+D3(BJ)": -4.03}, "adsorption energy in the rearranged structure": {"r²SCAN+rVV10": -5.985}}, "not_found": ["r²SCAN+rVV10 has no barrier for hopping in the easiest direction, as it didn't converge on the starting site.", "r²SCAN+rVV10 has no barrier for hopping in any other direction, as it didn't converge on the starting site.", "rev-vdW-DF2 has no barrier for hopping in any other direction, as its search was stopped before it had converged both the site and the saddle.", "PBEsol has no barrier for hopping in any other direction, as its search was stopped before it had converged both the site and the saddle."], "agreement_between_methods": ["They agree on the sign of each energy that more than one of them gives."], "sites_and_saddles_in_r²SCAN+rVV10": {"lowest site": {"nearest_neighbours_A": "1 Ge at 2.30, 1 Ge at 2.42, 1 Ge at 2.44, 2 Ge at 2.46, 1 Ge at 2.63", "height_over_the_clean_slab's_outermost_atom_A": -0.79, "most_displaced_atom_of_the_slab": "Ge, by 0.62 Å", "adatom's_Bader_charge_e": -0.6, "adatom's_Hirshfeld_moment_muB": 0.0, "atoms_around_the_adatom_A": "Rh 0.00 0.00 0.00; Ge 0.70 2.18 0.28; Ge -0.18 0.00 -2.42; Ge 1.78 -1.63 -0.40; Ge -0.47 -2.40 0.27; Ge -1.95 1.04 -1.07; Ge -2.40 -0.51 0.93; Ge 2.56 0.33 1.03"}, "other site 1": {"energy_over_the_lowest_site_eV": 0.246, "nearest_neighbours_A": "1 Ge at 2.19, 2 Ge at 2.39", "height_over_the_clean_slab's_outermost_atom_A": -0.44, "most_displaced_atom_of_the_slab": "Ge, by 1.24 Å, with its neighbours 1 Rh at 2.19, 1 Ge at 2.40 Å", "adatom's_Bader_charge_e": -0.46, "adatom's_Hirshfeld_moment_muB": 0.0, "atoms_around_the_adatom_A": "Rh 0.00 0.00 0.00; Ge 1.52 -1.52 0.37; Ge 1.66 1.25 -1.17; Ge -1.25 -1.66 -1.17; Ge -2.70 -0.14 -2.51; Ge 0.14 2.70 -2.51; Ge 0.14 -2.92 -2.73; Ge 2.92 -0.14 -2.73; Ge 3.36 2.23 0.46; Ge -2.23 -3.36 0.46"}, "other site 2": {"energy_over_the_lowest_site_eV": 0.363, "nearest_neighbours_A": "1 Ge at 2.27, 1 Ge at 2.36, 1 Ge at 2.38, 1 Ge at 2.58", "height_over_the_clean_slab's_outermost_atom_A": 0.15, "most_displaced_atom_of_the_slab": "Ge, by 0.89 Å", "adatom's_Bader_charge_e": -0.49, "adatom's_Hirshfeld_moment_muB": 0.13, "cell's_moment_muB": 1.0, "highest_filled_and_lowest_empty_level_at_the_sampled_k_points_from_the_vacuum_eV": {"r²SCAN+rVV10": [-4.94, -4.56]}, "atoms_around_the_adatom_A": "Rh 0.00 0.00 0.00; Ge 0.34 2.22 0.32; Ge 2.21 -0.32 -0.77; Ge -1.19 0.39 -2.02; Ge -1.96 -1.55 -0.64; Ge 1.43 -2.39 -1.80; Ge -0.17 -3.35 -0.09; Ge 0.21 -0.97 -3.45; Ge 1.47 3.27 -1.73"}, "other site 3": {"energy_over_the_lowest_site_eV": 0.415, "nearest_neighbours_A": "1 Ge at 2.25, 1 Ge at 2.34, 1 Ge at 2.38", "height_over_the_clean_slab's_outermost_atom_A": 0.29, "most_displaced_atom_of_the_slab": "Ge, by 1.04 Å, with its neighbours 1 Rh at 2.25 Å", "adatom's_Bader_charge_e": -0.48, "adatom's_Hirshfeld_moment_muB": 0.26, "cell's_moment_muB": 1.0, "highest_filled_and_lowest_empty_level_at_the_sampled_k_points_from_the_vacuum_eV": {"r²SCAN+rVV10": [-4.59, -4.39]}, "atoms_around_the_adatom_A": "Rh 0.00 0.00 0.00; Ge 0.19 2.24 0.08; Ge 2.20 -0.41 -0.65; Ge -1.25 0.14 -2.02; Ge -2.27 -1.44 -0.29; Ge -0.66 -3.12 -1.14; Ge 1.53 -2.39 -1.97; Ge 0.13 -1.07 -3.58; Ge 1.49 3.16 -1.90"}, "rearranged structure": {"energy_over_the_lowest_site_eV": -1.175, "place": "beneath the surface", "nearest_neighbours_A": "1 Ge at 2.42, 1 Ge at 2.48, 1 Ge at 2.55, 1 Ge at 2.56, 1 Ge at 2.64, 1 Ge at 2.67, 1 Ge at 2.69, 1 Ge at 2.81", "height_over_the_clean_slab's_outermost_atom_A": -2.07, "most_displaced_atom_of_the_slab": "Ge, by 1.08 Å, with its neighbours 1 Ge at 2.50, 1 Ge at 2.54, 1 Rh at 2.69, 1 Ge at 2.70 Å", "adatom's_Bader_charge_e": -0.49, "adatom's_Hirshfeld_moment_muB": 0.21, "cell's_moment_muB": 1.0, "highest_filled_and_lowest_empty_level_at_the_sampled_k_points_from_the_vacuum_eV": {"r²SCAN+rVV10": [-4.85, -4.67]}, "atoms_around_the_adatom_A": "Rh 0.00 0.00 0.00; Ge -1.67 -1.64 -0.63; Ge 0.16 0.20 -2.47; Ge 0.49 -2.41 0.70; Ge -2.42 0.53 0.63; Ge 1.56 1.74 -1.23; Ge 1.22 -0.59 2.30; Ge -0.69 1.32 2.24; Ge 2.77 0.20 0.42; Ge 0.21 2.92 0.48; Ge -3.39 -1.63 1.45; Ge -1.69 -3.42 1.34"}}, "in_the_other_searches": {"rev-vdW-DF2": {"lowest site": {"nearest_neighbours_A": "1 Ge at 2.21, 2 Ge at 2.40", "size_of_the_adatom's_moment_muB": 0.0}, "saddle of the easiest hop": {"nearest_neighbours_A": "1 Ge at 2.35, 1 Ge at 2.40, 1 Ge at 2.45, 1 Ge at 2.54", "size_of_the_adatom's_moment_muB": 0.0}}, "PBEsol": {"lowest site": {"nearest_neighbours_A": "1 Ge at 2.30, 1 Ge at 2.43, 1 Ge at 2.44, 2 Ge at 2.47, 1 Ge at 2.60, 1 Ge at 2.75", "size_of_the_adatom's_moment_muB": 0.0}, "saddle of the easiest hop": {"nearest_neighbours_A": "1 Ge at 2.24, 1 Ge at 2.32, 1 Ge at 2.34", "size_of_the_adatom's_moment_muB": 0.0}}}, "clean_surface": {"band_edges_on_a_Γ_centred_2x2_mesh_from_the_vacuum_eV": {"r²SCAN+rVV10": [-4.95, -4.65], "HSE06+D3(BJ)": [-5.05, -4.41]}, "the_same_at_the_k_points_of_the_adatom's_runs,_which_can_miss_the_edges": {"r²SCAN+rVV10": [-5.0, -4.58], "HSE06+D3(BJ)": [-5.1, -4.34]}}, "free_atom": {"moment_muB": {"r²SCAN+rVV10": 3.0, "rev-vdW-DF2": 3.0, "PBEsol": 3.0, "HSE06+D3(BJ)": 3.0}}, "notes_on_the_results": {"doubts": ["In rev-vdW-DF2 another search's lowest site relaxed into a rearranged structure, 0.29 eV under its own. So its barriers are those of a metastable adatom.", "The search in r²SCAN+rVV10, rev-vdW-DF2 and PBEsol ended with a site or path that DFT hadn't converged and that might change a barrier.", "The search in r²SCAN+rVV10, rev-vdW-DF2 and PBEsol stopped at its limit of paths or time, with rival routes untraced, so a barrier may be too high, and the direction that is called the easiest is only the easiest that was found.", "In PBEsol the routes are those of an earlier round of the search. The last round's corrected potential lost one of them, or put its site or top at a point that DFT hadn't converged, within 0.1 eV.", "r²SCAN+rVV10 converged on a lower minimum than the one given, which the search's last paths don't include, so it may have missed a lower site.", "rev-vdW-DF2 converged on a lower saddle than the one given, which the search's last paths don't include, so it may have missed a lower route.", "rev-vdW-DF2 converged on a lower minimum than the one given, which the search's last paths don't include, so it may have missed a lower site.", "PBEsol converged on a lower saddle than the one given, which the search's last paths don't include, so it may have missed a lower route.", "The search met a structure in which the atom has gone beneath the surface, or displaced or reacted with its atoms, and which is 1.18 eV lower in r²SCAN+rVV10, 1.41 eV lower in rev-vdW-DF2 and 1.17 eV lower in PBEsol. So any barriers are those of a metastable adatom, and the barrier to that structure, which wasn't calculated, may be lower.", "In r²SCAN+rVV10, rev-vdW-DF2 and PBEsol a path between sites that is lower than the hop leads down into a rearranged structure, on the corrected potential. It wasn't counted as a hop, so the atom may well sink or react before it hops, and no rates are given.", "At the lowest site the atom lies within the top layers, with six or more of their atoms around it, so it is no ordinary adatom.", "In r²SCAN+rVV10 the lowest site and other site 1 have partly filled or nearly touching levels, so the energy and moment there may depend on the cell and the k-mesh, and no polaron was sought.", "In HSE06+D3(BJ) the lowest site has partly filled or nearly touching levels, so the energy and moment there may depend on the cell and the k-mesh, and no polaron was sought."]}, "run_times": ["r²SCAN+rVV10 relaxation of a clean slab (72 atoms): 146 s on 16 vCPUs (AMD EPYC).", "search for sites and paths on the learned potential PET-MAD-S v1.6.0 (73 atoms): 674 s on 8 vCPUs (AMD EPYC).", "r²SCAN+rVV10 single points that steer the search in the DFT code, 98 runs (73 atoms): 135 to 1,022 s each on 16 vCPUs (AMD EPYC, AMD EPYC 9755, AMD EPYC 9R45, Intel Xeon, Intel Xeon 6975P-C, Intel Xeon Platinum 8259CL).", "search for sites and paths on the learned potential PET-MAD-S v1.6.0, corrected to the DFT points so far (73 atoms): 2,866 s on 8 vCPUs (AMD EPYC).", "search for sites and paths on the learned potential PET-MAD-S v1.6.0, corrected to the DFT points so far, 31 runs (73 atoms): 1,127 to 12,846 s each on 16 vCPUs (AMD EPYC, Intel Xeon).", "r²SCAN+rVV10 points that settle a minimum, and its search for lower states, in the DFT code, 13 runs (73 atoms): 376 to 2,678 s each on 16 vCPUs (AMD EPYC, AMD EPYC 9755, Intel Xeon, Intel Xeon 6975P-C).", "r²SCAN+rVV10 points that settle a saddle, and its search for lower states, in the DFT code, 34 runs (73 atoms): 269 to 4,294 s each on 16 vCPUs (AMD EPYC, AMD EPYC 9755, Intel Xeon, Intel Xeon 6975P-C).", "r²SCAN+rVV10 single points that steer the search in the DFT code, 11 runs (73 atoms): 15 to 32 s each on one H100.", "r²SCAN+rVV10 points that settle a saddle, and its search for lower states, in the DFT code, 4 runs (73 atoms): 54 to 105 s each on one H100.", "r²SCAN+rVV10 points that settle a minimum, and its search for lower states, in the DFT code (73 atoms): 40 s on one H100.", "r²SCAN+rVV10 single point of a clean slab, with the search for lower states, in the DFT code (72 atoms): 133 s on 16 vCPUs (AMD EPYC).", "r²SCAN+rVV10 states of a free atom in the DFT code (1 atoms): 51 s on 8 vCPUs (AMD EPYC).", "r²SCAN+rVV10 single point of a clean slab, for its band edges, in the DFT code (72 atoms): 8 s on one H100.", "rev-vdW-DF2 relaxation of a clean slab, 2 runs (72 atoms): 37 to 147 s each on 16 vCPUs (AMD EPYC).", "rev-vdW-DF2 single point of a clean slab, with the search for lower states, in the DFT code (72 atoms): 95 s on 16 vCPUs (AMD EPYC).", "rev-vdW-DF2 states of a free atom in the DFT code (1 atoms): 38 s on 8 vCPUs (AMD EPYC).", "rev-vdW-DF2 points that settle a minimum, and its search for lower states, in the DFT code, 8 runs (73 atoms): 38 to 106 s each on one H100.", "rev-vdW-DF2 single points that steer the search in the DFT code, 69 runs (73 atoms): 12 to 42 s each on one H100.", "rev-vdW-DF2 points that settle a saddle, and its search for lower states, in the DFT code, 32 runs (73 atoms): 31 to 209 s each on one H100.", "PBEsol relaxation of a clean slab, 2 runs (72 atoms): 24 to 127 s each on 16 vCPUs (AMD EPYC).", "PBEsol single point of a clean slab, with the search for lower states, in the DFT code (72 atoms): 81 s on 16 vCPUs (AMD EPYC).", "PBEsol states of a free atom in the DFT code (1 atoms): 18 s on 8 vCPUs (AMD EPYC).", "PBEsol points that settle a minimum, and its search for lower states, in the DFT code, 12 runs (73 atoms): 31 to 93 s each on one H100.", "PBEsol single points that steer the search in the DFT code, 68 runs (73 atoms): 12 to 55 s each on one H100.", "PBEsol points that settle a saddle, and its search for lower states, in the DFT code, 31 runs (73 atoms): 34 to 101 s each on one H100.", "HSE06+D3(BJ) single point of a clean slab, with the search for lower states, in the DFT code (72 atoms): 41 s on one H200.", "HSE06+D3(BJ) states of a free atom in the DFT code (1 atoms): 57 s on 8 vCPUs (AMD EPYC).", "HSE06+D3(BJ) single point of a clean slab, for its band edges, in the DFT code (72 atoms): 12 s on one H200.", "HSE06+D3(BJ) single points, with the search for lower states, in the DFT code (73 atoms): 42 s on one H100."]}